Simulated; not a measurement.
{"formula": "BiCu3S3", "space_group": "P2_12_12_1", "property": "the gap in a hybrid whose share of exact exchange follows the crystal's screening", "method": {"name": "a dielectric-dependent hybrid, starting from the crystal as relaxed in r²SCAN", "program": "dft", "run_in": "DD-r²SCANH with spin–orbit coupling", "in_general": "DD-r²SCANH is r²SCAN with a share 1/ε∞ of exact exchange at every range. Elements beyond Ni bring spin–orbit coupling, except beside some lanthanides. Zero-point motion, narrowing wide gaps by up to 1 eV, is omitted. Allowing for both, over 39 solids (Riemelmoser et al., 2026, Nat. Commun. 17, 8323) its mean error was 0.1 eV for gaps under 4.5 eV and 0.4 above. HSE06 rivals it only below 2 eV. The DFT code gives the permittivity and the levels, and our own scripts find the band edges among them.", "caveats": ["This hybrid has no fitted number, but its authors chose r²SCAN as its base by agreement with measured band gaps, and this crystal may have been among those compared."]}, "notes": ["The DFT code calculated the crystal as relaxed in r²SCAN, with no atom moved, in the dielectric-dependent hybrid DD-r²SCANH, which here is r²SCAN with 9.7% exact exchange at every range."], "structure": {"cell": {"a": 6.659, "b": 7.73, "c": 10.46}, "sites": [["Bi", "4a", 0.1232, 0.1961, 0.263], ["Cu", "4a", 0.0256, 0.5599, 0.5417], ["Cu", "4a", 0.0645, 0.1734, 0.5962], ["Cu", "4a", 0.1282, 0.3637, 0.9145], ["S", "4a", 0.0932, 0.8088, 0.4271], ["S", "4a", 0.1019, 0.8271, 0.0585], ["S", "4a", 0.118, 0.5514, 0.7491]], "relaxed_in": "r²SCAN", "starting_structure": "a measured one from the Crystallography Open Database"}, "values": {"band_gap_by_DD-r²SCANH_in_eV": 1.16, "excess_of_the_least_direct_gap_over_the_band_gap_by_DD-r²SCANH_in_eV": 0.12, "electronic_permittivity_by_r²SCAN": 10.29}, "notes_on_the_results": {"notes": ["That share is the inverse of the electronic permittivity, which by perturbation theory in r²SCAN is 10.3, the mean of the principal values 9.7, 10.1 and 11.1.", "Band gap in DD-r²SCANH, with spin–orbit coupling: 1.16 eV, indirect, from Γ to a point near k = (0.35, 0, 0). The least direct gap is 1.28 eV, at a point near k = (0, 0.17, 0). Without the coupling the band gap is 1.57 eV. The change that the coupling makes was found on a coarser k-mesh. Here k is in the reciprocal axes of the conventional cell."]}, "run_times": {"this_calculation": ["r²SCAN DFPT permittivity and Born charges with their ground state (28 atoms, 54 k-points, 54-point k-mesh for the density and further k-points of its own for the field's response): 5.7 min on 16 vCPUs (Intel Xeon).", "r²SCAN-based global hybrid single point (28 atoms, 36 k-points): 2.5 min on 32 vCPUs (AMD EPYC).", "r²SCAN-based global hybrid single point (28 atoms, 8 k-points): 1.8 min on 16 vCPUs (Intel Xeon).", "r²SCAN-based global hybrid single point with band energies (28 atoms, 36 k-points, bands at 9 k-points): 7.1 min on 32 vCPUs (Intel Xeon).", "r²SCAN-based global hybrid single point with band energies (28 atoms, 8 k-points, bands at 7 k-points): 7.7 min on 16 vCPUs (Intel Xeon).", "r²SCAN+SOC single point with band energies (28 atoms, 24 k-points, with a search for the band edges over many further k-points): 63 s on 16 vCPUs (Intel Xeon).", "r²SCAN-based global hybrid+SOC single point with band energies (28 atoms, 8 k-points, bands at 4 k-points): 27 min on 8 vCPUs (AMD EPYC).", "Together these used 13 vCPU-hours."]}}